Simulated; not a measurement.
{"formula": "Ni3AlSi", "space_group": "C2/m", "property": "relaxed structure and formation energy", "method": {"name": "r²SCAN", "program": "dft", "known_error": "On alloys and other crystals with few anions or none in our tests, it missed measured formation enthalpies by 0.05 eV per atom and volumes by 1.5% on average. Its competing phases and elements may have used any of our builds. Put on one zero, their energies agreed within 0.13 meV per atom in nine of ten, but about one magnetic run in fifty ended in another state."}, "notes": ["A learned potential took the relaxation's first steps, and DFT finished it. No distortion of lower symmetry was looked for, except any that an order of spins or orbitals brings, so the crystal may be unstable against one.", "The hull is built from a list of measured and predicted phases of these elements, in the same method. Most of those were relaxed by a learned potential and then loosely by DFT, which in a few left the potential's cell as it was.", "In our tests the cohesive energies of 22 transition metals missed by 0.4 eV per atom on average, and a compound carries its elements' errors in proportion.", "The states at the Fermi level are averaged over about 0.1 eV.", "A label such as Ni1 counts that element's sites, in the structure's order.", "The formation energy is relative to ferromagnetic fcc Ni, fcc Al and diamond Si.", "Our list of phases has no other structure of this formula, so none was compared."], "values": {"formation_energy_eV_per_atom": -0.543, "energy_above_hull_meV_per_atom": 45, "cohesive_energy_eV_per_atom": 4.99, "band_gap_eV": 0.0, "states_at_fermi_level_per_eV_per_atom": 0.43, "unenhanced_sommerfeld_coefficient_mJ_per_K2_per_mol_of_atoms": 1.02, "density_g_per_cm3": 6.94, "volume_Å3_per_atom": 11.06, "magnetic_order": "none", "dimensions_of_bonding": 3, "is_polar": false, "nearest_neighbours_Å": {"Ni–Si": 2.28, "Ni–Al": 2.44, "Ni–Ni": 2.45}, "neighbours": {"Ni1": "8 Ni (2 at 2.45, 2 at 2.55 and 4 at 2.65 Å) and 4 Al at 2.47 Å [cuboctahedron]", "Ni2": "2 Si at 2.35 Å, 6 Ni (2 at 2.45 and 4 at 2.66 Å) and 4 Al at 2.49 Å [cuboctahedron]", "Ni3": "4 Si (2 at 2.32, 1 at 2.45 and 1 at 2.46 Å), 3 Al (1 at 2.54 and 2 at 2.55 Å) and 6 Ni at 2.55 to 2.71 Å", "Ni4": "3 Si (2 at 2.28 and 1 at 2.39 Å), 3 Al (1 at 2.44, 1 at 2.47 and 1 at 2.50 Å) and 7 Ni at 2.62 to 2.68 Å", "Al": "10 Ni at 2.44 to 2.55 Å and 2 Si at 2.77 Å", "Si": "8 Ni at 2.28 to 2.46 Å and 2 Al at 2.77 Å"}, "shortest_distances_of_other_pairs_Å": {"Si–Si": 2.87, "Al–Al": 3.2}, "lowest_mixture_of_other_formulas": [{"formula": "Ni2Si", "space_group": "Pnma", "share_of_atoms": 0.6, "formation_energy_eV_per_atom": -0.529, "structure_is_from": "the Materials Project"}, {"formula": "NiAl", "space_group": "Pm-3m", "share_of_atoms": 0.4, "formation_energy_eV_per_atom": -0.676, "structure_is_from": "the Materials Project"}], "energy_above_that_mixture_meV_per_atom": 45}, "structure": {"cell": {"a": 12.879, "b": 3.774, "c": 4.892, "beta": 111.56}, "sites": [["Ni", "2a", 0, 0, 0], ["Ni", "2c", 0, 0, 0.5], ["Ni", "4i", 0.2114, 0, 0.1371], ["Ni", "4i", 0.3819, 0, 0.6378], ["Al", "4i", 0.4121, 0, 0.1609], ["Si", "4i", 0.194, 0, 0.619]], "relaxed_in": "r²SCAN", "before_relaxation": {"source": "a calculated one from the Alexandria database", "space_group": "C2/m", "cell": {"a": 13.036, "b": 3.809, "c": 4.95, "beta": 111.63}, "sites": [["Ni", "2a", 0, 0, 0], ["Ni", "2c", 0, 0, 0.5], ["Ni", "4i", 0.2118, 0, 0.1372], ["Ni", "4i", 0.3819, 0, 0.6369], ["Al", "4i", 0.4124, 0, 0.1597], ["Si", "4i", 0.1937, 0, 0.6199]]}}, "notes_on_the_results": {"notes": ["The relaxed crystal is itself among the listed phases, one from Alexandria.", "No lower state came from starting with parallel spins."]}, "run_times": {"relaxation_and_ground_state": ["The learned potential PET-OMat, first guess at the structure, which DFT may not use (10 atoms): 9 s on 4 vCPUs (AMD EPYC).", "r²SCAN single point, 2 runs (10 atoms): 10 s (315 k-points, light settings) and 11 s (72 k-points, spin-polarised) on 4 vCPUs (AMD EPYC).", "r²SCAN single point, 3 runs (10 atoms): from 7 s (315 k-points, spin-polarised, light settings) to 13 s (960 k-points) on 16 vCPUs (AMD EPYC), summing to 30 s.", "r²SCAN relaxation (10 atoms, 320 k-points, 5 steps): 10 s on 16 vCPUs (AMD EPYC).", "r²SCAN single point with band energies (10 atoms, 384 k-points, bands at 524 k-points): 17 s on 16 vCPUs (AMD EPYC).", "Together these used 17 vCPU-minutes."]}}